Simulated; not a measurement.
{"formula": "Cs2LiNp3O12", "space_group": "R-3m", "property": "effective masses", "method": {"name": "r²SCAN without spin–orbit coupling or phonons, as the bare bands' conductivity masses, averaged over each edge's carriers at 300 K", "program": "The DFT code and BoltzTraP2 26.3.1"}, "notes": ["A carrier's mass is the harmonic mean over directions.", "The distance to the next band is the least at one k-point, among the states within 0.1 eV of the edge.", "A density-of-states mass gives the effective density of states at 300 K, and can lie under the conductivity mass where a band isn't parabolic.", "Values are capped at 50 mₑ. A heavier mass is only rough, and the interpolation's noise can make it far too light.", "In reality an actinide's 5f bands are much changed by spin–orbit coupling and by correlation, which are left out, so the figures for any edge that is made of them are only a rough guide.", "Coordinates of k are in the reciprocal axes of the conventional cell.", "The remaining notes are on the crystal's structure and ground state.", "Where empty 5f levels set the gap, that in r²SCAN can be far narrower than a hybrid functional's, and we haven't tested it against measurement.", "With spin–orbit coupling a gap in r²SCAN is usually too narrow, so it needn't be nearer the real one than the gap without."], "caution": "Some of these results are doubtful; see the notes after them.", "structure": {"cell": {"a": 7.902, "c": 17.429}, "sites": [["Cs", "6c", 0, 0, 0.3764], ["Li", "3a", 0, 0, 0], ["Np", "9d", 0.5, 0, 0.5], ["O", "18h", 0.1291, 0.8709, 0.1922], ["O", "18h", 0.1279, 0.8721, 0.9327]], "relaxed_in": "r²SCAN", "starting_structure": "a calculated one from the Alexandria database"}, "values": {"electron_mass_mₑ": 42, "electron_masses_by_direction_mₑ": {"in the ab plane": 28, "along c": "over 50"}, "electron_density_of_states_mass_mₑ": 22, "effective_density_of_conduction_states_at_300_K_per_cm3": 2.6e+21, "conduction_bottom_at": "Γ", "distance_to_the_next_conduction_band_eV": 0.0, "hole_mass_mₑ": 3.8, "hole_masses_by_direction_mₑ": {"in the ab plane": 4.1, "along c": 3.3}, "hole_density_of_states_mass_mₑ": 3.9, "effective_density_of_valence_states_at_300_K_per_cm3": 1.9e+20, "valence_top_at": "Γ", "distance_to_the_next_valence_band_eV": 0.26}, "ground_state": {"method": "r²SCAN", "program": "dft", "energy_above_hull_meV_per_atom": 18, "magnetic_order": "none"}, "notes_on_the_results": {"notes": ["Electrons, whose edge lies at Γ: 27.9 mₑ in the ab plane and 6100 along c, with a harmonic mean of 41.7. Their density-of-states mass, with all bands and valleys, is 21.8 mₑ. At the edge's own wavevector, the next band lies 0.12 eV higher. Among the states within 0.1 eV of the edge, that vertical distance falls to zero.", "With spin–orbit coupling the conduction bottom is at a point near k = (0, 0, 0.94), so the electrons' masses may differ from these.", "The gap of these bands, 1.14 eV, is well under HSE06's with spin–orbit coupling, 2.30, so their edges may be other states than the real ones, or have other shapes."], "on_the_method": {"known_error": "We have no test on bands as narrow as its electrons' and holes', whose masses depend strongly on the functional, and whose real carriers often hop as small polarons."}}, "run_times": {"this_property": ["r²SCAN single point with band energies, 3 runs (18 atoms, 3×3×3 k-mesh): from 9 s (bands at 1 k-point) to 43 s (bands at 37 k-points) on 4 vCPUs, summing to 82 s.", "r²SCAN single point with band energies, 2 runs (18 atoms, 3×3×3 k-mesh, bands at 320 k-points): 23 to 39 s each on 16 vCPUs.", "BoltzTraP2, band interpolation and Boltzmann transport (18 atoms, 9 bands, 40 irreducible k-points): 5 s on 4 vCPUs (AMD EPYC).", "Together these used 22 vCPU-minutes."]}}